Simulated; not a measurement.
{"formula": "KBaLaF6", "space_group": "P-6", "property": "effective masses", "method": {"name": "r²SCAN without spin–orbit coupling or phonons, as the bare bands' conductivity masses, averaged over each edge's carriers at 300 K", "program": "The DFT code and BoltzTraP2 26.3.1"}, "notes": ["A carrier's mass is the harmonic mean over directions.", "The distance to the next band is the least at one k-point, among the states within 0.1 eV of the edge.", "A density-of-states mass gives the effective density of states at 300 K, and can lie under the conductivity mass where a band isn't parabolic.", "Values are capped at 50 mₑ. A heavier mass is only rough, and the interpolation's noise can make it far too light.", "The remaining notes are on the crystal's structure and ground state.", "The gap of a halide in r²SCAN is typically 25 to 35% too narrow, by our tests."], "caution": "Some of these results are doubtful; see the notes after them.", "structure": {"cell": {"a": 6.638, "c": 3.854}, "sites": [["K", "1a", 0, 0, 0], ["Ba", "1c", "1/3", "2/3", 0], ["La", "1f", "2/3", "1/3", 0.5], ["F", "3j", 0.425, 0.1017, 0], ["F", "3k", 0.0527, 0.6886, 0.5]], "relaxed_in": "r²SCAN", "starting_structure": "a calculated one, made by putting other elements into a structure from the Materials Project or the Crystallography Open Database and relaxing it with the learned potential PET-OMat"}, "values": {"electron_mass_mₑ": "over 50", "electron_masses_by_direction_mₑ": {"in the ab plane": "over 50", "along c": 31}, "electron_density_of_states_mass_mₑ": 25, "effective_density_of_conduction_states_at_300_K_per_cm3": 3.2e+21, "conduction_bottom_at": "Γ", "distance_to_the_next_conduction_band_eV": 0.07, "hole_mass_mₑ": 10, "hole_masses_by_direction_mₑ": {"in the ab plane": 11, "along c": 8.5}, "hole_density_of_states_mass_mₑ": 18, "effective_density_of_valence_states_at_300_K_per_cm3": 1.9e+21, "valence_top_at": "Γ", "distance_to_the_next_valence_band_eV": 0.0}, "ground_state": {"method": "r²SCAN", "program": "dft", "energy_above_hull_meV_per_atom": 0, "magnetic_order": "none"}, "notes_on_the_results": {"notes": ["Electrons, whose edge lies at Γ: 260 mₑ in the ab plane and 31.1 along c, with a harmonic mean of 75. Their density-of-states mass, with all bands and valleys, is 25.4 mₑ. At the edge's own wavevector, the next band lies 0.15 eV higher. Among the states within 0.1 eV of the edge, that vertical distance falls to about 0.07 eV.", "A check of the slopes at some points suggests that the interpolation makes the holes about 10% too heavy.", "The remaining notes are on the crystal's structure and ground state.", "The crystal's relaxation began in space group P3 with 9 atoms in the primitive cell, and ended within 0.03 Å of the higher symmetry of space group P-6."], "on_the_method": {"known_error": "We have no test on bands as narrow as its electrons' and holes', whose masses depend strongly on the functional, and whose real carriers often hop as small polarons."}}, "run_times": {"this_property": ["r²SCAN single point with band energies, 2 runs (9 atoms, 72 k-points): 21 s (bands at 138 k-points) and 28 s (bands at 74 k-points) on 4 vCPUs (Intel Xeon).", "r²SCAN single point with band energies, 3 runs (9 atoms, 72 k-points): from 9 s (bands at 320 k-points) to 11 s (bands at 291 k-points) on 16 vCPUs (AMD EPYC), summing to 30 s.", "BoltzTraP2, band interpolation and Boltzmann transport (9 atoms, 14 bands, 471 irreducible k-points): 14 s on 4 vCPUs (AMD EPYC).", "Together these used 12 vCPU-minutes."]}}